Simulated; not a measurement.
{"formula": "KNa2BO3", "space_group": "Pmmn", "property": "point defect", "of": {"defect": "Co on Na's site"}, "method": {"name": "r²SCAN supercell at one k-point, searched from several starting structures in PBEsol, corrected for its size, and set against HSE06's band edges", "program": "VASP 6.6.1, with our DFT code for the band edges and the permittivity, and pydefect 0.10.1 for the correction", "known_error": "Twenty-nine levels of Ti to Cu, nearly all in tetrahedral semiconductors, were 0.2 eV from measured ones on average, but both in gaps of over 3.5 eV were 0.8 too high; formation energies were 0.5 eV off for Schottky and Frenkel pairs, nearly all in halides, and a like calculation of neutral oxygen vacancies was 0.8 eV off."}, "notes": ["Charges from +4 to −2 were calculated, in a supercell of 56 atoms whose images lie 9.9 Å apart. There, at one mean-value k-point, away from Γ, VASP relaxed 39 defect structures with PBEsol, and then, with r²SCAN, the best at each charge that the defect held. A relaxation stops, often at its first step in the second functional, once it is predicted to gain under 4 meV more in the first or 8 meV in the second, and that gain is counted. One that runs out of steps may have up to 50 meV left. The size correction (after Kumagai and Oba) uses a static permittivity of 6.1 to 6.6 by axis.", "Only the nearest neighbours are listed, so longer bonds may be left out.", "The remaining notes are on the crystal's structure and ground state.", "The gap in r²SCAN is typically 20 to 30% too narrow, by our tests."], "caution": "Some of these results are doubtful; see the notes after them.", "structure": {"origin_choice": 2, "cell": {"a": 5.581, "b": 5.983, "c": 5.55}, "sites": [["K", "2a", 0.25, 0.25, 0.0779], ["Na", "4e", 0.25, 0.5208, 0.6255], ["B", "2b", 0.25, 0.75, 0.2041], ["O", "2b", 0.25, 0.75, 0.9558], ["O", "4f", 0.5371, 0.25, 0.6648]], "relaxed_in": "r²SCAN", "starting_structure": "a measured one from the Crystallography Open Database"}, "values": {"stable_charges": null, "transition_levels": null, "formation_energy_with_fermi_level_at_valence_band_top_eV": null, "formation_energy_with_fermi_level_in_mid_gap_eV": null}, "ground_state": {"method": "r²SCAN", "program": "our DFT code", "energy_above_hull_meV_per_atom": 0, "magnetic_order": "none"}, "notes_on_the_results": {"notes": ["The band edges are HSE06's, by our DFT code, 4.7 eV apart. Aligned by the mean electrostatic potential, HSE06's valence-band top lies 0.83 eV below r²SCAN's, and its conduction-band bottom 0.20 eV above r²SCAN's, whose gap is 3.65 eV with the supercell's settings. Unless it is said below, a deep level stays put while those edges move, so its depth changes by that edge's shift.", "The defect's levels aren't settled, since at a charge of +4 a run didn't finish or didn't settle.", "The study goes on without counting those runs of the defect, so none of the numbers below is settled. That leaves no calculated state at a charge of +4, though one there may be stable. It may lie far lower, so any formation energy below may be far too high, and any charge beyond those that were calculated is a guess. As the Fermi level rises through the gap, the defect's charge goes from +2 to +1, then 0, then −1. (+2/+1) lies 0.35 eV above the valence-band top and 4.32 eV below the conduction-band bottom. (+1/0) lies 3.24 eV above the valence-band top and 1.44 eV below the conduction-band bottom. (0/−1) lies 4.45 eV above the valence-band top and 0.22 eV below the conduction-band bottom.", "At a charge of +2, with four unpaired electrons and 75% of the atoms' spin on one Co, it has 5 O at 1.90 to 2.17 Å, 1 B at 2.59 Å and 1 Na at 2.81 Å, where Na had 5 O at 2.29 to 2.43 Å, 1 B at 2.71 Å and 1 Na at 2.74 Å. At a charge of +1, with three unpaired electrons and 90% of the atoms' spin on one Co, it has 5 O at 2.02 to 2.23 Å, 1 B at 2.60 Å and 1 Na at 2.79 Å, where Na had 5 O at 2.29 to 2.43 Å, 1 B at 2.71 Å and 1 Na at 2.74 Å. At a charge of 0, with two unpaired electrons and 93% of the atoms' spin on one Co, it has 4 O at 2.11 to 2.18 Å, 1 B at 2.36 Å and 1 Na at 2.93 Å, where Na had 5 O at 2.29 to 2.43 Å, 1 B at 2.71 Å and 1 Na at 2.74 Å (of which 1 O is now 3.14 Å away), and lies 0.4 Å off the site. At a charge of −1, with one unpaired electron and 87% of the atoms' spin on one Co, it has 3 O at 1.96 to 2.32 Å, 1 B at 2.22 Å and 1 Na at 2.88 Å, where Na had 5 O at 2.29 to 2.43 Å, 1 B at 2.71 Å and 1 Na at 2.74 Å (of which 2 O are now 3.21 to 3.29 Å away), and lies 0.6 Å off the site, and one O atom has moved 0.8 Å away from the defect's site.", "Formation energy, not settled: 1.39 eV with the Fermi level in mid-gap (−1.30 eV at the valence-band top and 2.07 eV at the conduction-band bottom), under the conditions of growth that favour the defect most, with chemical potentials, counted from the elements at 0 K, of 0.00 eV for Co and −1.33 eV for Na, in equilibrium with elemental Co, solid KBO₂ from the Materials Project and solid NaCoO₂ from the Materials Project. Where the energy is below zero, the defect would form until it had moved the Fermi level.", "At a charge of 0 the defect can capture a hole from the valence-band top, which frees 3.24 eV. Its luminescence isn't settled, since its levels aren't, so these numbers are only for information. The atoms then move, by 6.3 amu^½ Å in mass-weighted distance, and give 1.80 eV to phonons, so the emission peaks at 1.44 eV. Of that relaxation, 0.60 eV is the correction for the cell's size, mostly for the ions' polarisation beyond it. The motion and its forces are only those within the cell. By the forces that set off that motion, the phonons' mean energy is 52 meV, and so the Huang–Rhys factor is 35. That makes the band 0.72 eV wide at half its height in the cold, and 0.82 eV at 300 K. The two states' parabolas cross 0.29 eV up, which is the classical barrier to capture without light. Any error in HSE06's gap passes into these energies.", "At a charge of +4 at least one starting structure didn't settle, or rearranged the whole cell, and is left out. Where Co has a partly filled d or f shell, its levels are less sure, since r²SCAN misplaces such a shell."]}, "run_times": {"this_property": ["Our DFT code, r²SCAN single point (14 atoms, 54 k-points): 7 s on 4 vCPUs (AMD EPYC).", "Our DFT code, HSE06 single point (14 atoms, 36 k-points): 19 s on 16 vCPUs (AMD EPYC).", "Our DFT code, r²SCAN single point with band energies (14 atoms, 108 k-points, bands at 4 k-points): 9 s on 4 vCPUs (AMD EPYC).", "Our DFT code, r²SCAN DFPT Γ-point phonons, permittivity and Born charges with their ground state (14 atoms, 54 k-points, further k-points of its own for the field's response): 24 s on 16 vCPUs (AMD EPYC).", "pydefect, finite-size charge corrections, 40 runs: 1 to 3 s each on 4 vCPUs (AMD EPYC), summing to 80 s.", "Its runs, timed or not, include those on the perfect crystal, and any on an element, but not those behind its hull of competing phases."]}}